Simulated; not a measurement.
{"step": "Si2H6* → 2 SiH3*", "covered_by": "I*, 8 in the cell, or 5.2 a nm²", "face": "NbSi₂(10-12)", "about": "Part of a network of reactions for the thermal atomic layer deposition of NbSi2 on itself. The slab was cut from the crystal at rev-vdW-DF2's lattice (a = 4.810, c = 6.607 Å), and is 7.6 Å thick, with its lowest 52% of atoms held and Si outermost. In rev-vdW-DF2 it had the lowest surface energy, by only 1 to 3%, of 24 endings of 6 low-index faces that aren't polar, each in its smallest cell, at chemical potentials midway between those of the film's equilibria with its two neighbouring solids. In rev-vdW-DF2's tests of this slab with Cl, CO and an adatom, a finer k-mesh than the energies' moved an energy of adsorption by up to 0.006 eV (0.5%), a wider cell (where the site was the same) by 0.01 eV (1.0%), and more held layers by 0.03 eV (2.5%), where the percentages are of those energies' mean size.", "method": "Plane-wave PAW DFT in our DFT code. rev-vdW-DF2 made the structures and vibrations, from starts that learned potentials proposed, and r²SCAN+rVV10, optB88-vdW and RPBE are single points on those structures. optB88-vdW is close kin to rev-vdW-DF2, so their agreement shows little. RPBE has no dispersion, so it binds large fragments too weakly, to the slab and to each other. A star marks what is adsorbed. Energies are electronic, with no zero-point energy unless they say so. PET-MAD ran with D3 dispersion. The slab is Nb27Si60, with its lowest 45 atoms held, in a cell of 1.53 nm² by 25 Å, with a dipole correction. Its k-mesh is 2×2 shifted for structures and 3×3 shifted for energies, which are extrapolated from a Gaussian smearing of 0.2 eV. Each energy had a search for lower electronic states. rev-vdW-DF2's also tested for a magnet, and the other methods have spin only where it found one. In a bond or a structure the slab's atoms are marked (s) and the layer's (l), and z is from the slab's highest atom under the layer alone. Atoms count as bonded within 1.22 times the sum of their covalent radii plus 0.1 Å, and hollows of different stacking aren't told apart. Wavenumbers are with the slab held still, so by the reduced mass the stretch of a bond to one of its atoms is too low, by up to about half where that atom is much the lighter. The layer is held still too, so the stretch of a heavy atom's bond to one of its light atoms can be several times too low. The layer's copies are spectators, and whatever the equation names is added to them. Every structure has that same count, which stay whole on the slab but are arranged anew, and its energy is taken against the layer alone, as its own search arranged it, which needn't be the lowest way. What is added can squeeze the spectators into the rest of a small cell, which can cost more than on a wide face at this coverage. Only a metal atom that is added, bare or in a complex, may bond to spectators, and not if one of its ligands is their like. Any other bond to one counts as another species, and so as another step. Whether such a layer would form, or last at a process's temperature, isn't tested here. Each reactant and product is at its lowest found, in a cell of its own with the whole layer. But Si2H6* was sought by landing the free molecule, so a lower form may lie behind a barrier. A path may pass through such a form, and the values still count from the given one.", "the_layer_alone_in_rev-vdW-DF2": {"copies_by_their_bonds": {"I to 1 Nb and 1 Si": 6, "I to 1 Si": 2}}, "search": "The learned potential PET-MAD began 18 scans and 40 guesses with the bonds half made, tried tops in 80 further arrangements of the spectators, and refined the lowest. DFT tried 3 of its lowest paths, and a lower one may exist. Moves between sites, of the spectators too, are taken to be faster than the step.", "known_errors": ["Against 15 barriers of small molecules on Ru, Rh, Ir and NiAl, derived from measurements (three are those of functionals that match molecular beams, one of them RPBE), the mean absolute error was 0.41 eV (46% of the mean size) in rev-vdW-DF2, 0.50 (55%) in r²SCAN+rVV10, 0.35 (39%) in optB88-vdW and 0.16 (18%) in RPBE. On average rev-vdW-DF2 put the 7 from the gas 0.56 eV (77%) too low, the 5 splittings on the surface 0.29 eV (31%) too low and the 3 recombinations 0.28 eV (22%) too high. In rev-vdW-DF2, 29 differences between them of over 0.2 eV (0.87 on average) were 58% off, and 86% had the right sign. So rev-vdW-DF2 missed our pass mark (0.2 eV and 25%, with differences under 50% off and 85% right in sign). RPBE met it. Trends between faces are barely tested. No measured case had a halogen, a precursor or a large ligand, or was on Mo or a silicide.", "That check is of clean faces. Among spectators only two values were checked, water's binding among O on Ru and CO's barrier to burning among O on Rh (with 0.44 of a layer, against the measured 0.5), and the mean absolute error was 0.18 eV (20% of the mean size) in rev-vdW-DF2, 0.33 (37%) in r²SCAN+rVV10, 0.18 (21%) in optB88-vdW and 0.27 (30%) in RPBE. These are too few for a pass.", "A lower arrangement may exist. A fragment that is no step's reactant has seldom had such a start.", "Of 161 random states and tops on covered faces, a search twice as long from another seed found one lower by over 0.1 eV for 29 (18%), by 1.12 eV at most, and only a higher one for 25. It found one for 1 of the 2 that had none.", "In 14 random cases with no spin in the narrower cells, VASP's r²SCAN+rVV10 gave the saddles' heights over their two ends within 0.008 eV of this program's on average (1.0% of their mean size), and 0.04 eV at worst."], "outcome": "On the lowest proposed path DFT found no saddle, and its products relaxed straight back to the reactants. The path may rise further, so the barrier is a lower bound for it. The top is no stationary point: DFT relaxed it with its reacting coordinates held where PET-MAD's path was highest, and with springs on any other bond within the adsorbate that was about to part.", "top_above_the_reactants_eV": {"covered": {"rev-vdW-DF2": 1.55, "r²SCAN+rVV10": 1.74, "optB88-vdW": 1.67, "RPBE": 1.92, "range": "0.37 eV, 22% of their mean size (0.19 eV without RPBE)"}, "clean": {"rev-vdW-DF2": 0.22, "r²SCAN+rVV10": 0.22, "optB88-vdW": 0.29, "RPBE": 0.33}}, "top_above_the_free_molecule_eV": {"covered": {"rev-vdW-DF2": 1.11, "r²SCAN+rVV10": 1.31, "optB88-vdW": 1.12, "RPBE": 2.36, "range": "1.25 eV, 85% of their mean size (0.20 eV without RPBE)", "signs": "agree"}, "clean": {"rev-vdW-DF2": -0.75, "r²SCAN+rVV10": -0.77, "optB88-vdW": -0.53, "RPBE": 0.19}}, "top_above_the_products_eV": {"covered": {"rev-vdW-DF2": 2.56, "r²SCAN+rVV10": 2.77, "optB88-vdW": 2.6, "RPBE": 2.72, "range": "0.21 eV, 8% of their mean size (0.21 eV without RPBE)"}, "clean": {"rev-vdW-DF2": 1.18, "r²SCAN+rVV10": 1.31, "optB88-vdW": 1.31, "RPBE": 1.12}}, "reaction_energy_eV": {"covered": {"rev-vdW-DF2": -1.0, "r²SCAN+rVV10": -1.03, "optB88-vdW": -0.92, "RPBE": -0.8, "range": "0.23 eV, 25% of their mean size (0.11 eV without RPBE)", "signs": "agree"}, "clean": {"rev-vdW-DF2": -0.96, "r²SCAN+rVV10": -1.08, "optB88-vdW": -1.01, "RPBE": -0.79}}, "rates": {"about": "By transition-state theory, at kT/h over the highest in free energy of the top and the two sides, with no tunnelling, diffusion or count of equivalent paths. Where two fragments meet, a constant is per site, and is to be multiplied by both coverages. The adsorbate's atoms vibrate harmonically on a rigid slab, with imaginary modes and those under 50 cm⁻¹ raised to that, which understates the entropy of what is loosely bound. They leave out the layer's own vibrations and the entropy of its arrangements.", "°C": [200, 300, 400], "forward": {"rev-vdW-DF2_zero_point_change_to_the_top_eV": -0.01, "rev-vdW-DF2_prefactor_over_the_top_at_300_°C_per_s": "2.3e+10", "log10_rate_constant_per_s": {"rev-vdW-DF2": [-6.0, -3.2, -1.2], "r²SCAN+rVV10": [-8.0, -4.9, -2.6], "optB88-vdW": [-7.3, -4.3, -2.1], "RPBE": [-9.9, -6.4, -3.9], "range": [3.9, 3.2, 2.7], "range_without_RPBE": [2.0, 1.7, 1.4]}}, "backward": {"rev-vdW-DF2_zero_point_change_to_the_top_eV": -0.02, "rev-vdW-DF2_prefactor_over_the_top_at_300_°C_per_s": "9.0e+12", "log10_rate_constant_per_s": {"rev-vdW-DF2": [-14.1, -9.3, -6.0], "r²SCAN+rVV10": [-16.4, -11.2, -7.6], "optB88-vdW": [-14.5, -9.7, -6.3], "RPBE": [-15.8, -10.7, -7.2], "range": [2.3, 1.9, 1.6], "range_without_RPBE": [2.3, 1.9, 1.6]}}, "from_the_gas": {"about": "Of an ideal gas that is trapped at every collision, and then either leaves or takes this step, on 15 sites a nm². It assumes a free way to where the path begins, which may be a ready hole in the layer, so the real chance may be orders of magnitude lower.", "collisions_per_site_and_s_at_10_Pa": [10000.0, 9300.0, 8600.0], "log10_chance_per_collision_if_the_way_in_is_free": {"rev-vdW-DF2": [-17.0, -14.8, -13.2], "r²SCAN+rVV10": [-19.1, -16.5, -14.7], "optB88-vdW": [-17.1, -14.9, -13.3], "RPBE": [-30.3, -25.8, -22.6], "range": [13.3, 11.0, 9.4], "range_without_RPBE": [2.1, 1.7, 1.5]}}}, "in_rev-vdW-DF2": {"apart": {"Si2H6*": "it lies clear of the slab", "SiH3*": "Si to 1 Nb and 1 Si; H to 1 Nb"}, "along_the_path": {"before": {"eV_against_the_top_on_the_structures_mesh": -0.06, "parting_Si1–Si5_Å": 3.07, "bonded": "Si to 1 Si; Si to 1 Nb and 2 Si; H to 1 Nb"}, "top": {"eV_against_the_top_on_the_structures_mesh": 0.0, "parting_Si1–Si5_Å": 3.23, "bonded": "Si to 1 Si; Si to 1 Nb and 1 Si; H to 1 Nb"}}, "at_the_top": {"bonds_to_the_slab_Å": {"Si1–Si(s)": [2.39], "Si5–Si(s)": [2.4], "Si5–Nb(s)": [2.7], "H8–Nb(s)": [1.98]}, "own_bonds_Å": {"Si1–H2": 1.49, "Si1–H3": 1.49, "Si1–H4": 1.49, "Si5–H6": 1.5, "Si5–H7": 1.51, "Si5–H8": 1.62}, "bader_charge_e": -0.21, "bader_charges_e": {"Si1": 1.96, "H2": -0.65, "H3": -0.64, "H4": -0.65, "Si5": 1.62, "H6": -0.62, "H7": -0.63, "H8": -0.61}, "work_function_eV": {"the_layer_alone": 4.75, "with_it": 5.0}, "wavenumbers_cm-1": "60 119 169 179 217 263 272 334 408 463 532 560 589 810 849 892 945 1219 1455 2063 2112 2132 2147 2159", "to_the_nearest_spectators_Å": ["Si1–I(l) 3.53", "Si1–I(l) 3.63", "H7–I(l) 3.71"], "structure_Å": "Si1 0.00 0.00 2.26; H2 -0.94 -0.76 3.13; H3 1.13 -0.89 1.84; H4 0.52 1.08 3.14; Si5 -2.43 1.94 1.38; H6 -2.89 1.16 2.58; H7 -2.09 3.32 1.84; H8 -3.84 2.00 0.57; Si(s) -0.75 0.78 0.12; Nb(s) -3.12 1.46 -1.19; I(l) -2.91 -1.93 1.78; I(l) 1.94 3.05 1.94; I(l) 0.04 6.33 1.36"}}, "notes": ["Si2H6* is bound differently on the clean face (Si to 2 Nb and 1 Si; H to 1 Nb (×2)), so the two faces' values are of unlike states.", "On the clean face, the saddle's mode hardly changes the reacting Si–Si distance, so it's mainly another motion, such as a turn, a slide or an approach to the slab.", "In RPBE the reactant lies above the free molecule at this structure, so barriers and rates from that state mean little there."], "doubts": ["The barrier to getting through the layer from the gas has no estimate here, and may be what limits this step.", "Some of these results are doubtful; see the notes after them."], "notes_on_the_results": {"doubts": ["Si2H6*, with the layer, moves an atom of the slab by about 0.78 Å, so it doesn't simply lie on the face as that was cut.", "In rev-vdW-DF2 1 of 6 starts of Si2H6* didn't stay as they were. The lowest of those became SiH3SiH2* + H*, 0.07 eV below the given state, which may be short-lived.", "In rev-vdW-DF2 2 of 4 starts of Si2H6* on the clean face didn't stay as they were. The lowest of those became SiH3SiH2* + H*, 0.05 eV above the given state, which may be short-lived.", "On PET-MAD 15 of 40 starts of Si2H6* on the clean face broke up, so it may split as it lands. Its state is only the lowest that stayed whole.", "In rev-vdW-DF2 1 of 5 starts of SiH3* didn't stay as they were. The lowest of those became SiH2* + H*, 0.06 eV above the given state, which may be short-lived."]}, "run_times": ["a search for a fragment's layers with the learned potential PET-MAD (103 atoms): 1,825 s on 16 vCPUs (AMD EPYC).", "anneals by molecular dynamics, and relaxations with a learned potential, and not DFT (95 atoms): 102 s on one shared H100.", "relaxations with a learned potential, and not DFT (95 atoms): 1 s on one shared H100.", "rev-vdW-DF2 relaxation of a slab in our DFT code, 5 runs (95 atoms): 92 to 130 s each on 16 vCPUs (AMD EPYC, Intel Xeon).", "rev-vdW-DF2 single point on a slab in our DFT code, with a search for lower electronic states, 3 runs (95 to 103 atoms): 25 to 353 s each on 16 vCPUs (AMD EPYC, Intel Xeon).", "a search for a fragment's poses with the learned potential PET-MAD (95 atoms): 325 s on 16 vCPUs (AMD EPYC).", "a search for a step's saddles with the learned potential PET-MAD, 2 runs (95 to 103 atoms): 657 to 2,403 s each on 16 vCPUs (AMD EPYC, Intel Xeon).", "a search for a fragment's poses among spectators with the learned potential PET-MAD (103 atoms): 635 s on 16 vCPUs (AMD EPYC).", "rev-vdW-DF2 search for a saddle and its ends in our DFT code, with the learned potential PET-MAD choosing the steps (103 atoms): 3,261 s on 16 vCPUs (Intel Xeon).", "r²SCAN+rVV10 single point on a slab in our DFT code, with a search for lower electronic states, 2 runs (95 to 103 atoms): 170 to 426 s each on 16 vCPUs (AMD EPYC, Intel Xeon).", "optB88-vdW single point on a slab in our DFT code, with a search for lower electronic states, 2 runs (95 to 103 atoms): 76 to 88 s each on 16 vCPUs (AMD EPYC, Intel Xeon).", "RPBE single point on a slab in our DFT code, with a search for lower electronic states, 2 runs (95 to 103 atoms): 53 to 119 s each on 16 vCPUs (AMD EPYC, Intel Xeon).", "rev-vdW-DF2 force constants of an adsorbate by finite differences in our DFT code, 2 runs (103 atoms): 455 to 1,018 s each on 16 vCPUs (Intel Xeon)."]}